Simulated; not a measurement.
{"formula": "C6H9N2O5P", "space_group": "Cc", "property": "relaxed structure and formation energy", "method": {"name": "r²SCAN+rVV10", "program": "dft", "known_error": "On molecular and organic crystals with hydrogen in our tests, none with a Hubbard U, it put 14 formation energies 0.1 eV per atom below their measured enthalpies, and made volumes 5% too small, on average. Its competing phases and elements may have used any of our builds. Put on one zero, their energies agreed within 0.13 meV per atom in nine of ten, but about one magnetic run in fifty ended in another state."}, "notes": ["The hull is built from a list of measured and predicted phases of these elements, in the same method. Most of those were relaxed by a learned potential and then loosely by DFT, which in a few left the potential's cell as it was.", "The formation energy leaves out zero-point energy, which matters with so much hydrogen, and in our tests those of compounds rich in N–H bonds lay 0.06 to 0.19 eV per atom below their measured enthalpies.", "The cohesive energy is relative to free atoms, and not to free molecules.", "An organic compound can lie far above the hull and still keep, since its bonds change only over high barriers.", "The groups are judged by their atoms' distances, and leave out bonds to metals.", "A label such as C1 counts that element's sites, in the structure's order.", "The formation energy is relative to graphite, H₂ molecules, black P (measured enthalpies usually start from red P or else from white P, which lies higher), O₂ molecules and N₂ molecules.", "Our list of phases has no other structure of this formula, so none was compared.", "In a crystal of molecules, the gap in r²SCAN+rVV10 was typically 35 to 45% narrower than by G₀W₀ in our tests."], "structure": {"cell": {"a": 4.767, "b": 23.509, "c": 8.057, "beta": 106.55}, "sites": [["C", "4a", 0, 0.0953, 0], ["C", "4a", 0.0626, 0.179, 0.7739], ["C", "4a", 0.1705, 0.125, 0.7673], ["C", "4a", 0.2969, 0.2505, 0.408], ["C", "4a", 0.384, 0.3514, 0.5107], ["C", "4a", 0.4204, 0.3088, 0.3986], ["H", "4a", 0.0851, 0.2104, 0.6806], ["H", "4a", 0.1017, 0.4809, 0.1665], ["H", "4a", 0.1714, 0.2867, 0.8851], ["H", "4a", 0.2762, 0.1114, 0.6714], ["H", "4a", 0.2308, 0.0457, 0.8645], ["H", "4a", 0.2693, 0.3436, 0.6067], ["H", "4a", 0.3893, 0.1662, 0.3952], ["H", "4a", 0.4608, 0.4151, 0.8721], ["H", "4a", 0.4835, 0.4401, 0.5826], ["P", "4a", 0.0277, 0.4472, 0.9038], ["O", "4a", 0.0523, 0.2458, 0.4315], ["O", "4a", 0.2199, 0.4668, 0.0882], ["O", "4a", 0.2378, 0.411, 0.8285], ["O", "4a", 0.2833, 0.0916, 0.4198], ["O", "4a", 0.4195, 0.0012, 0.2895], ["N", "4a", 0.1409, 0.0855, 0.8808], ["N", "4a", 0.462, 0.2069, 0.388]], "relaxed_in": "r²SCAN+rVV10", "before_relaxation": {"source": "a measured one from the Crystallography Open Database", "space_group": "Cc", "cell": {"a": 4.775, "b": 23.629, "c": 8.34, "beta": 103.94}, "sites": [["C", "4a", 0, 0.0956, 0], ["C", "4a", 0.0319, 0.1783, 0.775], ["C", "4a", 0.14, 0.1249, 0.7646], ["C", "4a", 0.279, 0.2517, 0.4154], ["C", "4a", 0.3818, 0.3517, 0.5141], ["C", "4a", 0.4036, 0.3098, 0.4023], ["H", "4a", 0.0457, 0.2049, 0.6952], ["H", "4a", 0.0997, 0.4801, 0.1422], ["H", "4a", 0.1237, 0.2873, 0.9012], ["H", "4a", 0.2217, 0.1135, 0.6872], ["H", "4a", 0.2257, 0.054, 0.8632], ["H", "4a", 0.2807, 0.3449, 0.5952], ["H", "4a", 0.3837, 0.1702, 0.4102], ["H", "4a", 0.3857, 0.4178, 0.8702], ["H", "4a", 0.4887, 0.435, 0.5712], ["P", "4a", 0.0127, 0.4477, 0.9086], ["O", "4a", 0.0375, 0.2476, 0.442], ["O", "4a", 0.1947, 0.4672, 0.0827], ["O", "4a", 0.2261, 0.4119, 0.837], ["O", "4a", 0.2702, 0.0905, 0.4239], ["O", "4a", 0.4151, 0.0013, 0.3008], ["N", "4a", 0.1265, 0.0861, 0.8766], ["N", "4a", 0.4413, 0.2085, 0.3982]]}}, "values": {"formation_energy_eV_per_atom": -0.707, "energy_above_hull_meV_per_atom": 149, "cohesive_energy_eV_per_atom": 4.82, "band_gap_eV": 3.35, "gap_is_direct": false, "least_direct_gap_eV": 3.38, "density_g_per_cm3": 1.69, "volume_Å3_per_atom": 9.41, "magnetic_order": "none", "covalent_groups_of_non_metals_per_formula_unit": {"C6H7N2O": 1, "H2PO4": 1}, "dimensions_of_bonding": 0, "is_polar": true, "nearest_neighbours_Å": {"H–O": 1.01, "H–N": 1.02, "C–H": 1.08, "C–O": 1.24, "C–C": 1.38, "P–O": 1.51}, "neighbours": {"C1 and C3": "1 H at 1.08 Å, 1 N at 1.34 Å and 1 C at 1.38 Å (N–C–C 119 to 120°)", "C2 and C5": "1 H at 1.08 Å and 2 C at 1.38 to 1.39 Å (C–C–C 119°)", "C4": "1 O at 1.24 Å, 1 N at 1.33 Å (O–C–N 124°) and 1 C at 1.50 Å", "C6": "3 C (2 at 1.39 and 1 at 1.50 Å)", "H1, H4, H6 and H9": "1 C at 1.08 Å", "H2": "1 O at 1.01 Å, facing 1 O at 1.57 Å (O–H···O 179°)", "H3 and H7": "1 N at 1.02 to 1.03 Å, facing 1 O at 1.85 to 1.91 Å (N–H···O 160 to 176°)", "H5": "1 N at 1.05 Å, facing 1 O at 1.64 Å (N–H···O 158°)", "H8": "1 O at 1.02 Å, facing 1 O at 1.48 Å (O–H···O 168°)", "P": "4 O at 1.51 to 1.58 Å", "O1": "1 C at 1.24 Å", "O2 and O3": "1 H at 1.01 to 1.02 Å and 1 P at 1.56 to 1.58 Å", "O4": "1 H at 1.48 Å (bonded to another atom) and 1 P at 1.51 Å", "O5": "1 P at 1.52 Å", "N1": "1 H at 1.05 Å and 2 C at 1.34 Å (C–N–C 123°)", "N2": "2 H at 1.02 and 1.03 Å (119° apart) and 1 C at 1.33 Å"}, "lowest_mixture_of_other_formulas": [{"formula": "(NH4)2HPO4", "space_group": "P2_1/c", "share_of_atoms": 0.348, "formation_energy_eV_per_atom": -1.097, "structure_is_from": "the Materials Project"}, {"formula": "NH4H2PO4", "space_group": "Fdd2", "share_of_atoms": 0.261, "formation_energy_eV_per_atom": -1.296, "structure_is_from": "the Materials Project"}, {"formula": "C", "share_of_atoms": 0.239}, {"formula": "NH4HCO3", "space_group": "Pccn", "share_of_atoms": 0.109, "formation_energy_eV_per_atom": -0.965, "structure_is_from": "the Materials Project"}, {"formula": "C3H3O3N3", "space_group": "C2/c", "share_of_atoms": 0.043, "formation_energy_eV_per_atom": -0.711, "structure_is_from": "the Materials Project"}], "energy_above_that_mixture_meV_per_atom": 149}, "measured": ["Measured at an unlisted temperature: a = 4.775 Å, b = 23.629 Å, c = 8.340 Å and β = 103.94° (Gholivand et al., Acta Crystallographica E, 2007; COD 2215688). The relaxed volume is 5.2% smaller. In the measured cell, the relaxed fractional coordinates put every atom but H within 0.09 Å of its measured place, and every H within 0.29 Å. A measured place of H is often rough, above all where it was found with X-rays, which hardly see H and put it too near the atom that it is bonded to.", "Measured: volume 9.93 Å³/atom (293 K, diffraction)."], "notes_on_the_results": {"notes": ["DFT reaches this structure both by itself and after a learned potential has taken the relaxation's first steps. No distortion of lower symmetry was looked for, except any that an order of spins or orbitals brings, so the crystal may be unstable against one.", "Its volume ends 5% smaller than in the measured structure from which it began. The calculation leaves out thermal and zero-point expansion.", "The strongest bonds, judged by their lengths, form separate C₆H₇ON₂ and H₂PO₄ groups, and the shortest contact between those is H–O at 1.48 Å. That joins two of one kind of part, and not parts of different kinds. Between atoms other than H it is O–O at 2.49 Å.", "The relaxed crystal is itself among the listed phases, and the Materials Project or the COD lists a sample in its space group.", "No moments survive from a start with parallel spins.", "The band gap is indirect, from the zone-boundary point k = (0.5, 0.5, −0.5) to the zone-boundary point k = (0, 1, 0). The least direct gap lies at the zone-boundary point k = (0, 1, 0). Here k is in the reciprocal axes of the conventional cell."]}, "run_times": {"relaxation_and_ground_state": ["The learned potential PET-MAD, first guess at the structure, which DFT may not use (46 atoms): 23 s on 4 vCPUs (AMD EPYC).", "r²SCAN+rVV10 single point, 2 runs (46 atoms, 36 k-points, spin-polarised): 26 to 27 s each on 16 vCPUs (Intel Xeon).", "r²SCAN+rVV10 relaxation, 5 runs (46 atoms): from 20 s (15 k-points, 11 steps) to 92 s (36 k-points, 12 steps) on 16 vCPUs (Intel Xeon), summing to 3.7 min.", "r²SCAN+rVV10 single point with band energies, 2 runs (46 atoms, 36 k-points): 25 s (bands at 35 k-points) and 53 s (bands at 84 k-points) on 16 vCPUs (Intel Xeon).", "Together these used 95 vCPU-minutes."]}}